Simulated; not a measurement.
{"formula": "ZrTe", "space_group": "Pnma", "property": "orbital make-up of the electronic states", "method": {"name": "r²SCAN, with Löwdin's projections of the states", "program": "our DFT code", "known_error": "In our tests on 61 crystals, our DFT code and VASP agreed within 0.05 eV on a centre and 1 point on a share nine times in ten, but another choice of orbitals often changes a share by 10 to 60% of itself, and typically moves a centre by 0.1 eV, or by 0.3 for an early metal's d and 0.7 for a metal's p."}, "notes": ["Our DFT code projects the states on free atoms' orbitals, made orthogonal by Löwdin's method, and our own script averages over energy, so counts and shares are approximate.", "A shell's centre is the mean energy of the middle 80% of its filled states, over all its element's atoms, and its marks are the means around their 10% and 90% points. Its count includes its share of the bonds, so a formally empty shell has one too.", "Energies are from the Fermi level, and states are counted down to −17 eV. A shell may have gaps between its marks, so its centre is a mean and needn't be a level. Weight in a distant band can pull a mark far out, and the centre too.", "Densities of states are of both spins, and are converged to about 5%, except beside narrow peaks and in dips. Those at the Fermi level are averaged over about 0.1 eV, so beside a steep edge they take in its tail.", "The rest of the states lies in shells that aren't named, such as most elements' outer s, or in no orbital, as between the atoms. Most metals' empty p shells aren't projected on, so their neighbours' counts and shares take in part of that weight.", "These states are calculated without spin–orbit coupling, which would split Te 5p.", "The remaining notes are on the crystal's structure and ground state.", "A real form can lie above another if it is made at high pressure or temperature. DFT can also misrank two forms, as r²SCAN puts rutile above anatase, and hcp Co above bcc."], "structure": {"cell": {"a": 7.439, "b": 3.813, "c": 6.992}, "sites": [["Zr", "4c", 0.0077, 0.25, 0.1876], ["Te", "4c", 0.2087, 0.25, 0.5752]], "relaxed_in": "r²SCAN", "starting_structure": "a measured one from the Crystallography Open Database"}, "values": {"filled_shells": {"Zr 4d": {"electrons_per_atom": 3.2, "centre_eV": -2.34, "lower_mark_eV": -6.9, "upper_mark_eV": -0.5}, "Te 5s": {"electrons_per_atom": 1.7, "centre_eV": -12.49, "lower_mark_eV": -13.1, "upper_mark_eV": -11.2}, "Te 5p": {"electrons_per_atom": 4.4, "centre_eV": -4.25, "lower_mark_eV": -5.9, "upper_mark_eV": -2.7}}, "states_at_the_fermi_level_per_eV_per_atom": 0.37, "mean_states_per_eV_per_atom_in_ranges_from_the_fermi_level": {"−1.5 to 0 eV": 0.66, "−0.3 to 0 eV": 0.26, "0 to 0.3 eV": 0.54, "0 to 1.5 eV": 0.7}, "shares_at_the_fermi_level_percent": {"Zr 4d": 87, "Te 5p": 7, "Te 5s": 1, "the rest": 6}, "states_at_the_fermi_level_per_eV_per_atom_of_its_element": {"Zr 4d": 0.65, "Te 5s": 0.008, "Te 5p": 0.049}}, "ground_state": {"method": "r²SCAN", "program": "our DFT code", "energy_above_hull_meV_per_atom": 25, "magnetic_order": "none"}, "notes_on_the_results": {"notes": ["Within 1.5 eV of the Fermi level the density of states, per eV and atom and averaged over about 0.1 eV, is highest (1.20) at −0.80 eV. It stays above half of that from −1.33 to −0.48 eV. Within 1.5 eV of the Fermi level it is lowest (0.18) at the lower end of that range.", "The remaining notes are on the crystal's structure and ground state.", "The crystal lies 25 meV per atom above another structure of this formula, a measured one (COD 1541211) in space group P-6m2."]}, "run_times": {"this_property": ["Our DFT code, r²SCAN single point with density of states (8 atoms, 225 k-points, 1,530-point k-mesh for the density of states): 30 s on 16 vCPUs (AMD EPYC)."]}}